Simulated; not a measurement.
{"formula": "Y2ScPtAu2In3", "space_group": "Amm2", "property": "orbital make-up of the electronic states", "method": {"name": "r²SCAN, with Löwdin's projections of the states", "program": "our DFT code", "known_error": "In our tests on 61 crystals, our DFT code and VASP agreed within 0.05 eV on a centre and 1 point on a share nine times in ten, but another choice of orbitals often changes a share by 10 to 60% of itself, and typically moves a centre by 0.1 eV, or by 0.3 for an early metal's d and 0.7 for a metal's p."}, "notes": ["Our DFT code projects the states on free atoms' orbitals, made orthogonal by Löwdin's method, and our own script averages over energy, so counts and shares are approximate.", "A shell's centre is the mean energy of the middle 80% of its filled states, over all its element's atoms, and its marks are the means around their 10% and 90% points. Its count includes its share of the bonds, so a formally empty shell has one too.", "Energies are from the Fermi level, and states are counted down to −12 eV, or −17 for Y 4d, Sc 3d, In 5s and In 5p. A shell may have gaps between its marks, so its centre is a mean and needn't be a level. Weight in a distant band can pull a mark far out, and the centre too.", "Densities of states are of both spins, and are converged to about 5%, except beside narrow peaks and in dips. Those at the Fermi level are averaged over about 0.1 eV, so beside a steep edge they take in its tail.", "The rest of the states lies in shells that aren't named, such as most elements' outer s, or in no orbital, as between the atoms. Most metals' empty p shells aren't projected on, so their neighbours' counts and shares take in part of that weight.", "The d shells of Y and Sc are wide enough to take in part of the neighbours' states, so their weight in the filled states and at the Fermi level can be too high.", "These states are calculated without spin–orbit coupling, which would split Au 5d, In 5p and Pt 5d."], "values": {"filled_shells": {"Y 4d": {"electrons_per_atom": 2.1, "centre_eV": -2.48, "lower_mark_eV": -6.1, "upper_mark_eV": -0.3}, "Sc 3d": {"electrons_per_atom": 1.7, "centre_eV": -1.93, "lower_mark_eV": -5.6, "upper_mark_eV": -0.2}, "Pt 5d": {"electrons_per_atom": 9.0, "centre_eV": -3.48, "lower_mark_eV": -4.7, "upper_mark_eV": -2.1}, "Au 5d": {"electrons_per_atom": 9.5, "centre_eV": -5.16, "lower_mark_eV": -5.7, "upper_mark_eV": -4.4}, "In 5s": {"electrons_per_atom": 1.2, "centre_eV": -5.99, "lower_mark_eV": -8.3, "upper_mark_eV": -2.0}, "In 5p": {"electrons_per_atom": 2.4, "centre_eV": -2.73, "lower_mark_eV": -6.3, "upper_mark_eV": -0.4}}, "states_at_the_fermi_level_per_eV_per_atom": 0.44, "mean_states_per_eV_per_atom_in_ranges_from_the_fermi_level": {"−1.5 to 0 eV": 0.54, "−0.3 to 0 eV": 0.53, "0 to 0.3 eV": 0.38, "0 to 1.5 eV": 0.51}, "shares_at_the_fermi_level_percent": {"Y 4d": 30, "In 5p": 28, "Sc 3d": 19, "Pt 5d": 4, "Au 5d": 3, "In 5s": 2, "the rest": 14}, "states_at_the_fermi_level_per_eV_per_atom_of_its_element": {"Y 4d": 0.6, "Sc 3d": 0.76, "Pt 5d": 0.14, "Au 5d": 0.058, "In 5s": 0.022, "In 5p": 0.37}}, "structure": {"cell": {"a": 3.83, "b": 13.252, "c": 7.681}, "sites": [["Y", "4d", 0, 0.2004, 0], ["Sc", "2a", 0, 0, 0.4032], ["Pt", "2a", 0, 0, 0.7949], ["Au", "4e", 0.5, 0.162, 0.3017], ["In", "2b", 0.5, 0, 0.0609], ["In", "4e", 0.5, 0.1284, 0.6671]], "relaxed_in": "r²SCAN", "starting_structure": "a calculated one from the Open Quantum Materials Database"}, "ground_state": {"method": "r²SCAN", "program": "our DFT code", "energy_above_hull_meV_per_atom": 9, "magnetic_order": "none"}, "notes_on_the_results": {"notes": ["Within 1.5 eV of the Fermi level the density of states, per eV and atom and averaged over about 0.1 eV, is highest (0.98) at the upper end of that range. Within 1.5 eV of the Fermi level it is lowest (0.26) at +0.55 eV."]}, "run_times": {"this_property": ["Our DFT code, r²SCAN single point with density of states (9 atoms, 324 k-points, 1,700-point k-mesh for the density of states): 60 s on 16 vCPUs (AMD EPYC)."]}}